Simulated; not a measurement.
{"formula": "Ba2FeRhO6", "space_group": "Fm-3m", "property": "magnetic ground state among collinear orders", "method": {"name": "r²SCAN+U (U = 2.5 eV on Fe)", "program": "dft", "known_error": "On oxides and halides with a U in our tests, it told rightly whether a magnet has a net moment or is an antiferromagnet in 158 of 184, missed measured ordered moments by 0.3 μB on average, and gave an order to 10 of 11 that really have none. Its competing phases and elements may have used one too. Put on one zero, their energies agreed within 0.13 meV per atom in nine of ten, but about one magnetic run in fifty ended in another state."}, "notes": ["The moments are spins alone, and a site's is that within a sphere whose radius is about 0.4 of its atom's shortest bond. That holds only a third to three quarters of a 4d or 5d ion's spin."], "caution": "Some of these results are doubtful; see the notes after them.", "structure": {"cell": {"a": 8.019}, "sites": [["Ba", "8c", 0.25, 0.25, 0.25], ["Fe", "4a", 0, 0, 0], ["Rh", "4b", 0.5, 0.5, 0.5], ["O", "24e", 0.2531, 0, 0]], "relaxed_in": "r²SCAN+U (U = 2.5 eV on Fe)", "starting_structure": "a calculated one from the Alexandria database"}, "values": {"magnetic_order": "ferromagnetic", "kind_of_order_is_decided_in_this_method": true, "net_moment_μB_per_formula_unit": 7.0, "magnetisation_T": 0.63, "site_moments_μB": {"Fe": 3.92, "Rh": 1.0, "O": 0.25}, "spin_polarisation_at_fermi_level_percent": -100, "whole_band_gap_of_the_insulating_spin_eV": 1.98, "list_of_orders": [{"order": "parallel spins", "energy_meV_per_magnetic_atom": 0}, {"order": "spins opposed in 1/6 of the Fe–Rh pairs at 4.01 Å", "energy_meV_per_magnetic_atom": 15.7}, {"order": "spins opposed in 1/4 of the Fe–Rh pairs at 4.01 Å", "energy_meV_per_magnetic_atom": 29}, {"order": "spins opposed in half of the Fe–Rh pairs at 4.01 Å", "energy_meV_per_magnetic_atom": 42}, {"order": "Fe opposed to Rh (spins opposed in all of the Fe–Rh pairs at 4.01 Å) (0.7 μB on Rh)", "energy_meV_per_magnetic_atom": 108}]}, "ground_state": {"method": "r²SCAN+U", "program": "dft", "energy_above_hull_meV_per_atom": 9}, "notes_on_the_results": {"notes": ["By their coarse meshes of k-points, the list's energies can be several meV off.", "The polarisation is averaged over about 0.1 eV, and is negative since it favours the minority spin.", "The pairs that O bridges at over 140° are Fe–O–Rh at 4.01 Å (180°).", "This is the lowest state found from 16 collinear starts. The list's distances and energies, per Fe or Rh atom, are from rougher runs with fewer k-points, on the structure relaxed from parallel spins. With the two compared states relaxed and with the full k-points, the best other state of short period lies 41 meV per Fe or Rh atom higher. An order that turns over less often, as with two layers up and two down, lies closer to parallel spins, at +15.2 meV per Fe or Rh atom with the full k-points, but isn't counted as the best other state. At least one more order whose period is longer than the shortest in its direction lies closer too, and isn't counted either. The list leaves out further states, from +75 up.", "The Rh ions lie on a symmetry axis and, by a rough count from the net moment, may have their d level partly filled. Uniform strains that split it led to no clearly lower state, but no run started from a Jahn–Teller distortion that alternates from ion to ion. So r²SCAN+U could have missed a gap that needs such a distortion, or an order of the orbitals or charges.", "The electrons with a U may settle in several states, and this is the lowest that a search found in this cell.", "It is a half-metal, with its gap in the majority spin.", "The crystal comes out as a metal with its U, which suits insulators: a U favours moments, and an order of charges or orbitals that would open a gap can be missed.", "The ground state leaves out spin–orbit coupling, which is strong on Rh, and can change or remove the moments, and with them the order and any gap."]}}